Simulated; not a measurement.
{"formula": "Zr2MnFe", "space_group": "Fm-3m", "property": "orbital make-up of the electronic states", "method": {"name": "r²SCAN, with Löwdin's projections of the states", "program": "our DFT code", "known_error": "In our tests on 61 crystals, our DFT code and VASP agreed within 0.05 eV on a centre and 1 point on a share nine times in ten, but another choice of orbitals often changes a share by 10 to 60% of itself, and typically moves a centre by 0.1 eV, or by 0.3 for an early metal's d and 0.7 for a metal's p."}, "notes": ["Our DFT code projects the states on free atoms' orbitals, made orthogonal by Löwdin's method, and our own script averages over energy, so counts and shares are approximate.", "A shell's centre is the mean energy of the middle 80% of its filled states, over all its element's atoms, and its marks are the means around their 10% and 90% points. Its count includes its share of the bonds, so a formally empty shell has one too.", "Energies are from the Fermi level, and states are counted down to −12 eV, or −17 for Zr 4d. A shell may have gaps between its marks, so its centre is a mean and needn't be a level. Weight in a distant band can pull a mark far out, and the centre too.", "Densities of states are of both spins, and are converged to about 5%, except beside narrow peaks and in dips. Those at the Fermi level are averaged over about 0.1 eV, so beside a steep edge they take in its tail.", "The rest of the states lies in shells that aren't named, such as most elements' outer s, or in no orbital, as between the atoms. Most metals' empty p shells aren't projected on, so their neighbours' counts and shares take in part of that weight.", "The remaining notes are on the crystal's structure and ground state.", "r²SCAN puts the magnetic metals Cr, Fe and Co too low in energy beside many of their compounds, so one that has been made can seem unstable, most of all where that element is among its competing phases.", "r²SCAN can give a metal moments that are too large, or that the real one lacks, and can choose the wrong order."], "values": {"filled_shells": {"Zr 4d": {"electrons_per_atom": 3.2, "centre_eV": -1.99, "lower_mark_eV": -3.8, "upper_mark_eV": -0.4}, "Mn 3d": {"electrons_per_atom": 5.6, "centre_eV": -2.94, "lower_mark_eV": -3.7, "upper_mark_eV": -1.0}, "Fe 3d": {"electrons_per_atom": 6.8, "centre_eV": -2.07, "lower_mark_eV": -3.4, "upper_mark_eV": -0.5}}, "states_at_the_fermi_level_per_eV_per_atom": 1.08, "mean_states_per_eV_per_atom_in_ranges_from_the_fermi_level": {"−1.5 to 0 eV": 1.04, "−0.3 to 0 eV": 0.98, "0 to 0.3 eV": 1.21, "0 to 1.5 eV": 0.91}, "shares_at_the_fermi_level_percent": {"Zr 4d": 40, "Mn 3d": 24, "Fe 3d": 15, "the rest": 20}, "states_at_the_fermi_level_per_eV_per_atom_of_its_element": {"Zr 4d": 0.87, "Mn 3d": 1.06, "Fe 3d": 0.65}}, "structure": {"cell": {"a": 6.596}, "sites": [["Zr", "8c", 0.25, 0.25, 0.25], ["Mn", "4a", 0, 0, 0], ["Fe", "4b", 0.5, 0.5, 0.5]], "relaxed_in": "r²SCAN", "starting_structure": "a calculated one from the Alexandria database"}, "ground_state": {"method": "r²SCAN", "program": "our DFT code", "energy_above_hull_meV_per_atom": 126, "magnetic_order": "ferrimagnetic"}, "notes_on_the_results": {"notes": ["Within 1.5 eV of the Fermi level the density of states, per eV and atom and averaged over about 0.1 eV, is highest (1.33) at −0.50 eV. Within 1.5 eV of the Fermi level it is lowest (0.38) at +1.35 eV."]}, "run_times": {"this_property": ["Our DFT code, r²SCAN single point with density of states (4 atoms, 9×9×9 k-mesh, 17×17×17 k-mesh for the density of states, spin-polarised): 23 s on 4 vCPUs (Intel Xeon)."]}}